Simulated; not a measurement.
{"formula": "Tl3Y2CrS6", "space_group": "C2/m", "property": "magnetic ground state among collinear orders", "method": {"name": "r²SCAN", "program": "dft", "known_error": "On insulators without a U in our tests, it told rightly whether a magnet has a net moment or is an antiferromagnet in 124 of 135, missed measured ordered moments by 0.4 μB on average, and gave an order to 9 of 22 that really have none. Its competing phases and elements may have used any of our builds. Put on one zero, their energies agreed within 0.13 meV per atom in nine of ten, but about one magnetic run in fifty ended in another state."}, "notes": ["The moments are spins alone, and a site's is that within a sphere whose radius is about 0.4 of its atom's shortest bond.", "The values with spin–orbit coupling rest on a further run, with no atom moved and the spins started along c. All the others leave it out.", "The nearest spins form triangles, whose three spins can't all be opposed. So a non-collinear order, which this search leaves out, may be lower."], "caution": "Some of these results are doubtful; see the notes after them.", "values": {"magnetic_order": "antiferromagnetic", "kind_of_order_is_decided_in_this_method": true, "net_moment_μB_per_formula_unit": 0.0, "site_moments_μB": {"Cr": [2.84, -2.84]}, "with_spin_orbit": {"sizes_of_spin_moments_μB": {"Cr": 2.84}}, "without_it_on_the_same_k_points": {"sizes_of_spin_moments_μB": {"Cr": 2.84}}, "list_of_orders": [{"order": "the ground state's order (spins opposed in 2/3 of the Cr–Cr pairs at 6.72 Å and all at 7.80 Å)", "energy_meV_per_magnetic_atom": -2.6}, {"order": "spins opposed in 2/3 of the Cr–Cr pairs at 6.72 Å and none at 7.80 Å", "energy_meV_per_magnetic_atom": -0.4}, {"order": "parallel spins", "energy_meV_per_magnetic_atom": 0}, {"order": "spins opposed in none of the Cr–Cr pairs at 6.72 Å and all at 7.80 Å", "energy_meV_per_magnetic_atom": 1.2}]}, "structure": {"cell": {"a": 6.73, "b": 11.636, "c": 7.79, "beta": 106.61}, "sites": [["Tl", "2a", 0, 0, 0], ["Tl", "4g", 0, 0.3271, 0], ["Y", "4h", 0, 0.1665, 0.5], ["Cr", "2d", 0, 0.5, 0.5], ["S", "4i", 0.2588, 0, 0.6965], ["S", "8j", 0.2154, 0.3474, 0.688]], "relaxed_in": "r²SCAN", "starting_structure": "a calculated one from the Alexandria database"}, "ground_state": {"method": "r²SCAN", "program": "dft", "energy_above_hull_meV_per_atom": 51}, "notes_on_the_results": {"notes": ["By their coarse meshes of k-points, the list's energies can be several meV off.", "Spins are opposed in 2/3 of the Cr–Cr pairs at 6.72 Å and in all at 7.79 Å. With its spins parallel, the net moment is 3.00 μB per formula unit, which counts the spin outside the spheres too.", "This is the lowest state found from seven collinear starts. The list's distances and energies, per Cr, are from rougher runs with fewer k-points, on the structure relaxed from parallel spins. With the two compared states relaxed and with the full k-points, this state lies 2.4 meV per Cr below parallel spins. The list leaves out the state without moments, which lies at +2725.", "Without a U, the gap in r²SCAN of a compound with moments on an open d shell can be several times too narrow."]}}